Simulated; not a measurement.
{"formula": "Sr2Ni2Si", "space_group": "R-3m", "property": "electric field gradients and quadrupole couplings", "method": {"name": "r²SCAN+rVV10", "program": "our DFT code", "known_error": "In our tests on 74 crystals, 83 quadrupole couplings of various elements lay typically 10% from the measured ones, and within 25% four times in five, though small ones can be far off."}, "notes": ["The gradients are for atoms at rest. Vzz is the tensor's principal value of largest size. A coupling is the size of eQVzz/h, for the isotope's tabulated quadrupole moment Q (Stone, IAEA, INDC(NDS)-0833, 2021).", "The gradient at Ni is less sure than the known error says. In our repeats of gradients over 0.3 × 10²¹ V/m² that passed our other checks, our DFT code's and VASP's sizes differed by over a quarter at 17 of 48 sites of Ni and 12 of 44 of Ir, against 4% of all others."], "caution": "Some of these results are doubtful; see the notes after them.", "structure": {"cell": {"a": 4.014, "c": 27.019}, "sites": [["Sr", "6c", 0, 0, 0.426], ["Ni", "6c", 0, 0, 0.3184], ["Si", "3a", 0, 0, 0]], "relaxed_in": "r²SCAN+rVV10", "starting_structure": "a calculated one from the Alexandria database"}, "values": {"sites": {"Sr": {"Vzz_1e21_V_per_m2": -5.35, "asymmetry": 0.0, "isotope": "87Sr", "quadrupole_coupling_size_MHz": 39.4, "highest_NQR_line_MHz": 6.57}, "Ni": {"Vzz_1e21_V_per_m2": 4.46, "asymmetry": 0.0, "Vzz_axis": "along c", "isotope": "61Ni", "quadrupole_coupling_size_MHz": 17.5, "highest_NQR_line_MHz": 8.73}, "Si": {"Vzz_1e21_V_per_m2": 5.06, "asymmetry": 0.0}}}, "ground_state": {"method": "r²SCAN+rVV10", "program": "our DFT code", "energy_above_hull_meV_per_atom": 27, "magnetic_order": "none"}, "notes_on_the_results": {"notes": ["By Löwdin's projections, Ni's d orbitals hold 8.91 electrons, and dxy + dx²−y² − (dxz + dyz)/2 − dz² is −0.12, with z along the axis of Vzz. These counts move charge from anions to cations, so they compare only between sites with like neighbours, and to about 0.03 electron. A positive imbalance makes Vzz more positive, but uneven p orbitals, which aren't counted, often outweigh it.", "At Sr and Si, a coarser mesh of k-points may change the gradient by up to a quarter, or by 0.04 × 10²¹ V/m² where it is small."]}, "run_times": {"this_property": ["Our DFT code, r²SCAN+rVV10 single point with electric field gradients, 2 runs (5 atoms): 13 s (3,267 k-points) and 15 s (2,000 k-points) on 16 vCPUs.", "Our DFT code, r²SCAN+rVV10 single point (5 atoms, 784 k-points): 20 s on 4 vCPUs (AMD EPYC).", "Together these used 8.8 vCPU-minutes."]}}